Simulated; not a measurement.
{"formula": "YAuSnS3", "space_group": "Pnma", "property": "lattice thermal conductivity", "of": {"temperature_K": 600}, "method": {"name": "the phonons' Boltzmann equation with three-phonon, four-phonon and isotope scattering, and wave-like tunnelling between branches, on forces from r²SCAN", "program": "The DFT code, phono3py 4.13 and FourPhonon 1.3, with our own scripts for the force constants", "known_error": "In our test of r²SCAN near 300 K on 7 crystals with such strongly damped phonons, it was typically a factor of 1.4 from the measured value, and mostly too low."}, "notes": ["The crystal is taken as perfectly ordered, and any mixing of its elements on one kind of site, as in a solid solution, would usually lower the conductivity, and greatly if their masses differ widely.", "The conductivity is a mean over directions, for the perfect lattice as it is at 0 K, whether or not that survives to this temperature.", "The force constants were fitted to the forces in 58 randomly displaced supercells, with Born charges found by perturbation theory with r²SCAN.", "The strongest bonds set the cubic forces' share, which says little of a loosely held atom.", "The carriers' medians are weighted by the heat that each mode carries, and that of the free path needn't be the product of the other two. These medians follow whichever modes still carry the heat, so more scattering can raise them.", "Branches are counted from the lowest at each wavevector.", "The phonons' mesh has 225 wavevectors, and a listed mode's share of the heat is that of all its equivalent wavevectors together. The modes nearest Γ also stand for the longer waves that the mesh misses, so their shares, and those of the lowest frequencies, depend on the mesh. The four-phonon rates are sampled at random, so the lifetime and share of a mode that is scattered mostly that way can be far off.", "Tunnelling between branches is in the conductivity, and is left out of the shares of the heat and of the medians.", "Wavevectors q are in the reciprocal axes of the conventional cell.", "The values leave out spin–orbit coupling."], "caution": "Some of these results are doubtful; see the notes after them.", "values": {"conductivity_W_per_m_K": 0.66, "conductivity_by_axis_W_per_m_K": {"a": 0.53, "b": 0.87, "c": 0.59}, "isotopically_pure_conductivity_W_per_m_K": 0.66, "conductivity_in_100_nm_grains_W_per_m_K": 0.57, "conductivity_by_axis_within_one_100_nm_grain_W_per_m_K": {"a": 0.46, "b": 0.76, "c": 0.5}, "frequency_below_which_heat_is_carried_in_100_nm_grains_cm-1": {"50%": 32, "90%": 141}, "percent_of_heat_by_the_lowest_three_branches_in_100_nm_grains": 53, "lattice_thermal_diffusivity_mm2_per_s": 0.39, "isochoric_heat_capacity_MJ_per_m3_K": 1.69, "heat_carriers": {"median_free_path_nm": 12, "median_speed_km_per_s": 1.7, "median_lifetime_ps": 7.0, "percent_of_heat_capacity_that_carries_half_the_heat": 0.59}, "frequency_below_which_heat_is_carried_cm-1": {"50%": 28, "90%": 117}, "percent_of_heat_by_frequency_cm-1": {"0 to 20": 30, "20 to 40": 38, "40 to 60": 4, "60 to 80": 9, "80 to 100": 5, "100 to 120": 3, "120 to 140": 1, "140 to 160": 2, "160 to 180": 0, "180 to 200": 2, "over 200": 5}, "percent_of_heat_by_branch": {"1": 28, "2": 22, "3": 10, "4": 3, "5": 6, "6": 0, "7 to 72": 30}, "modes_that_carry_the_most_heat": [{"branch": 3, "at": "q = (0, 1/15, 0)", "equivalent_wavevectors": 2, "frequency_cm-1": 19, "speed_km_per_s": 2.9, "lifetime_ps": 28, "percent_of_heat": 4.4}, {"branch": 2, "at": "q = (0, 1/15, 1/3)", "equivalent_wavevectors": 4, "frequency_cm-1": 20, "speed_km_per_s": 1.9, "lifetime_ps": 25, "percent_of_heat": 4.1}, {"branch": 1, "at": "q = (0, 0, 1/3)", "equivalent_wavevectors": 2, "frequency_cm-1": 14, "speed_km_per_s": 1.8, "lifetime_ps": 36, "percent_of_heat": 3.6}, {"branch": 1, "at": "q = (1/5, 1/15, 1/3)", "equivalent_wavevectors": 8, "frequency_cm-1": 20, "speed_km_per_s": 1.6, "lifetime_ps": 16, "percent_of_heat": 3.2}, {"branch": 1, "at": "q = (0, 1/15, 0)", "equivalent_wavevectors": 2, "frequency_cm-1": 10, "speed_km_per_s": 1.8, "lifetime_ps": 50, "percent_of_heat": 3.0}, {"branch": 1, "at": "q = (1/5, 1/15, 0)", "equivalent_wavevectors": 4, "frequency_cm-1": 15, "speed_km_per_s": 1.6, "lifetime_ps": 27, "percent_of_heat": 2.9}, {"branch": 2, "at": "q = (0, 0, 1/3)", "equivalent_wavevectors": 2, "frequency_cm-1": 14, "speed_km_per_s": 1.8, "lifetime_ps": 26, "percent_of_heat": 2.7}, {"branch": 2, "at": "q = (1/5, 1/15, 0)", "equivalent_wavevectors": 4, "frequency_cm-1": 16, "speed_km_per_s": 1.8, "lifetime_ps": 21, "percent_of_heat": 2.6}], "heat_capacity_weighted_anharmonic_linewidth_percent_of_frequency": 6.7, "that_linewidth_without_four_phonon_scattering_percent": 3.6, "cubic_forces_at_classical_thermal_displacements_percent_of_harmonic": 29, "four_phonon_percent_of_heat_carrying_phonons_scattering": 24, "tunnelling_percent_of_conductivity": 28}, "structure": {"cell": {"a": 9.997, "b": 4.004, "c": 14.444}, "sites": [["Y", "4c", 0.1718, 0.25, 0.0367], ["Au", "4c", 0.1976, 0.25, 0.3521], ["Sn", "4c", 0.0167, 0.25, 0.7068], ["S", "4c", 0.1522, 0.25, 0.5086], ["S", "4c", 0.3033, 0.25, 0.2096], ["S", "4c", 0.4935, 0.25, 0.6088]], "relaxed_in": "r²SCAN", "starting_structure": "a calculated one from the Open Quantum Materials Database"}, "ground_state": {"method": "r²SCAN", "program": "dft", "energy_above_hull_meV_per_atom": 26, "magnetic_order": "none"}, "notes_on_the_results": {"notes": ["The conductivity would be 33% higher without four-phonon scattering, and unchanged in the relaxation-time approximation.", "Our own correction for the longest sound waves, which phono3py's mesh samples poorly, gives 12% of the conductivity.", "The grains' walls are taken to scatter every phonon. The conductivity in grains includes 0.18 W/(m K) of tunnelling, which was calculated again with the walls' scattering added to the modes' widths. The values by axis within one grain include tunnelling.", "Tunnelling isn't calculated again for the mean values without four-phonon scattering and with one isotope of each element, but is held at 0.18 W/(m K).", "By the fitted force constants, the lowest optical mode at Γ is 34 cm⁻¹, moving the atoms mostly along a, with 63% of its kinetic energy on Au, 22% on Sn and 12% on S; and the lowest mode of the waves that double the cell, at q = (0, 0, 1/2), is 21 cm⁻¹, moving the atoms mostly along a, with 44% of its kinetic energy on Au, 23% on Sn, 17% on S and 15% on Y. Under 40 cm⁻¹ the fit can be off by tens of cm⁻¹, and can hide a weak instability. A mode can be low because its atoms are heavy, so these shares needn't show which atom is held most loosely.", "At 600 K its phonons are strongly damped. Heat then also shifts their frequencies, which is left out, and can change the value by a third or more.", "A separate calculation of its harmonic spectrum, by frozen waves, found no imaginary mode at its own wavevectors.", "The remaining notes are on the crystal's structure and ground state.", "At its size, the gap in r²SCAN is typically 20 to 40% too narrow, by our tests, and can be under half the real one."]}, "run_times": {"this_property": ["Drawing of randomly displaced supercells: 2 s on 4 vCPUs (Intel Xeon).", "r²SCAN single point, 62 runs: from 10 s (96 atoms, 2 k-points) to 1.8 min (120 atoms, 2×2×2 k-mesh) on 16 vCPUs (Intel Xeon), summing to 32 min.", "r²SCAN DFPT permittivity and Born charges with their ground state (24 atoms, 48 k-points, further k-points of its own for the field's response): 4.6 min on 16 vCPUs (Intel Xeon).", "phono3py and FourPhonon, phonon Boltzmann transport with three-phonon scattering and randomly sampled four-phonon processes, after a fit of force constants to given forces (24 atoms, 225 three-phonon q-points): 3.6 min on 16 vCPUs (AMD EPYC).", "Together these used 11 vCPU-hours."]}}